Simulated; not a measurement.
{"series": "recombinative desorption, as the site's atoms change (reaction: Br* + H* → HBr(g); crystal: Ge; face: (001)-2×1; cover of the other sites: H; site: the two atoms of one dimer)", "what_changes": "the site's atoms", "about": "These values are gathered from the members' own records, and the series may have further members that aren't given here. A pair of members is compared in the methods that have both. The methods disagree on it if two put it in opposite orders, each by more than any stated margin, and it's otherwise too close to tell if one is within that margin. Signs are counted likewise. A percentage is null where the mean size is within the margin. Agreement between methods doesn't show that they're right.", "quantities": [{"quantity": "the largest rise on the whole way from the reactants to the products, any desorption included, in eV", "methods_and_checks": ["Plane-wave PAW DFT on slabs in the DFT code, with no zero-point terms. A learned potential proposed the structures, r²SCAN+rVV10 converged them, and any other method is a single point on those. This sort of step missed our check against measurements. Against 6 measured barriers to the desorption of H₂ from Si, Ge and diamond, and of HCl and HBr from Ge, with zero-point terms added and the lowest of our mechanisms for each, r²SCAN+rVV10 was off by 0.33 eV on average (15% of their mean size), and too high in 4. On the same structures the error was 0.34 eV (15%) in HSE06-D3(BJ), 0.43 eV (19%) in rev-vdW-DF2, 0.49 eV (21%) in RPBE. Of 8 differences over 0.3 eV between those cases, r²SCAN+rVV10 had the right sign in 8, and was off by 0.63 eV (39%) on average. Most of the references rest on desorption peaks with an assumed prefactor, and are uncertain by about 15%. The largest misses, on diamond, are each for one mechanism. RPBE has no dispersion term, so can put a state that dispersion binds, as it does a large adsorbed molecule, far too high. The methods' agreement is therefore also counted without it. A value “on a cluster” is a hybrid's on the slab, corrected to the named method on a cluster that is cut from it, and so isn't independent of that hybrid's."], "members": [{"member": "at the two atoms of one dimer (Ge–Br and Ge–H)", "note": "Its own record lists a doubt.", "r²SCAN+rVV10": 2.3, "HSE06-D3(BJ)": 2.31, "rev-vdW-DF2": 1.89, "RPBE": 1.61, "ωB97M-V on a cluster": 2.35}, {"member": "at the two atoms of one dimer (Ge–Br and Sn–H)", "note": "No saddle was found.", "r²SCAN+rVV10": 1.92, "HSE06-D3(BJ)": 1.94, "rev-vdW-DF2": 1.52, "RPBE": 1.2, "ωB97M-V on a cluster": 2.01}], "agreement": {"margin": 0.03, "all methods but RPBE and ωB97M-V on a cluster": {"on_each_member's_sign": {"agree": 2, "disagree": 0}, "on_each_pair's_order": {"agree": 1, "disagree": 0}}, "all methods": {"on_each_member's_sign": {"agree": 2, "disagree": 0}, "on_each_pair's_order": {"agree": 1, "disagree": 0}}, "HSE06-D3(BJ) against r²SCAN+rVV10": {"on_each_member's_sign": {"agree": 2, "disagree": 0}, "on_each_pair's_order": {"agree": 1, "disagree": 0}, "mean_difference": 0.015, "mean_absolute_difference_as_percent_of_the_mean_size": 0.7, "mean_absolute_difference_in_changes_between_members_as_percent_of_their_mean_size": 2.6}, "rev-vdW-DF2 against r²SCAN+rVV10": {"on_each_member's_sign": {"agree": 2, "disagree": 0}, "on_each_pair's_order": {"agree": 1, "disagree": 0}, "mean_difference": -0.405, "mean_absolute_difference_as_percent_of_the_mean_size": 19.2, "mean_absolute_difference_in_changes_between_members_as_percent_of_their_mean_size": 2.6}, "RPBE against r²SCAN+rVV10": {"on_each_member's_sign": {"agree": 2, "disagree": 0}, "on_each_pair's_order": {"agree": 1, "disagree": 0}, "mean_difference": -0.705, "mean_absolute_difference_as_percent_of_the_mean_size": 33.4, "mean_absolute_difference_in_changes_between_members_as_percent_of_their_mean_size": 7.9}, "ωB97M-V on a cluster against r²SCAN+rVV10": {"on_each_member's_sign": {"agree": 2, "disagree": 0}, "on_each_pair's_order": {"agree": 1, "disagree": 0}, "mean_difference": 0.07, "mean_absolute_difference_as_percent_of_the_mean_size": 3.3, "mean_absolute_difference_in_changes_between_members_as_percent_of_their_mean_size": 10.5}}}, {"quantity": "the reaction energy, in eV", "methods_and_checks": ["Plane-wave PAW DFT on slabs in the DFT code, with no zero-point terms. A learned potential proposed the structures, r²SCAN+rVV10 converged them, and any other method is a single point on those. This sort of step missed our check against measurements. Against 6 measured barriers to the desorption of H₂ from Si, Ge and diamond, and of HCl and HBr from Ge, with zero-point terms added and the lowest of our mechanisms for each, r²SCAN+rVV10 was off by 0.33 eV on average (15% of their mean size), and too high in 4. On the same structures the error was 0.34 eV (15%) in HSE06-D3(BJ), 0.43 eV (19%) in rev-vdW-DF2, 0.49 eV (21%) in RPBE. Of 8 differences over 0.3 eV between those cases, r²SCAN+rVV10 had the right sign in 8, and was off by 0.63 eV (39%) on average. Most of the references rest on desorption peaks with an assumed prefactor, and are uncertain by about 15%. The largest misses, on diamond, are each for one mechanism. RPBE has no dispersion term, so can put a state that dispersion binds, as it does a large adsorbed molecule, far too high. The methods' agreement is therefore also counted without it. A value “on a cluster” is a hybrid's on the slab, corrected to the named method on a cluster that is cut from it, and so isn't independent of that hybrid's."], "members": [{"member": "at the two atoms of one dimer (Ge–Br and Ge–H)", "note": "Its own record lists a doubt.", "r²SCAN+rVV10": 2.3, "HSE06-D3(BJ)": 2.31, "rev-vdW-DF2": 1.89, "RPBE": 1.59, "ωB97M-V on a cluster": 2.35}, {"member": "at the two atoms of one dimer (Ge–Br and Sn–H)", "r²SCAN+rVV10": 1.92, "HSE06-D3(BJ)": 1.94, "rev-vdW-DF2": 1.52, "RPBE": 1.2, "ωB97M-V on a cluster": 2.01}], "agreement": {"margin": 0.03, "all methods but RPBE and ωB97M-V on a cluster": {"on_each_member's_sign": {"agree": 2, "disagree": 0}, "on_each_pair's_order": {"agree": 1, "disagree": 0}}, "all methods": {"on_each_member's_sign": {"agree": 2, "disagree": 0}, "on_each_pair's_order": {"agree": 1, "disagree": 0}}, "HSE06-D3(BJ) against r²SCAN+rVV10": {"on_each_member's_sign": {"agree": 2, "disagree": 0}, "on_each_pair's_order": {"agree": 1, "disagree": 0}, "mean_difference": 0.015, "mean_absolute_difference_as_percent_of_the_mean_size": 0.7, "mean_absolute_difference_in_changes_between_members_as_percent_of_their_mean_size": 2.6}, "rev-vdW-DF2 against r²SCAN+rVV10": {"on_each_member's_sign": {"agree": 2, "disagree": 0}, "on_each_pair's_order": {"agree": 1, "disagree": 0}, "mean_difference": -0.405, "mean_absolute_difference_as_percent_of_the_mean_size": 19.2, "mean_absolute_difference_in_changes_between_members_as_percent_of_their_mean_size": 2.6}, "RPBE against r²SCAN+rVV10": {"on_each_member's_sign": {"agree": 2, "disagree": 0}, "on_each_pair's_order": {"agree": 1, "disagree": 0}, "mean_difference": -0.715, "mean_absolute_difference_as_percent_of_the_mean_size": 33.9, "mean_absolute_difference_in_changes_between_members_as_percent_of_their_mean_size": 2.6}, "ωB97M-V on a cluster against r²SCAN+rVV10": {"on_each_member's_sign": {"agree": 2, "disagree": 0}, "on_each_pair's_order": {"agree": 1, "disagree": 0}, "mean_difference": 0.07, "mean_absolute_difference_as_percent_of_the_mean_size": 3.3, "mean_absolute_difference_in_changes_between_members_as_percent_of_their_mean_size": 10.5}}}]}